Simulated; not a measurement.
{"formula": "Sc3Np(BO3)4", "space_group": "C2", "property": "magnetic ground state among collinear orders", "method": {"name": "r²SCAN", "program": "dft", "known_error": "On compounds of Ce, Yb and the actinides in our tests, it told rightly whether a magnet has a net moment or is an antiferromagnet in 29 of 41, and gave moments to 30 of 43 that have no magnetic order."}, "notes": ["The moments are spins alone, and a site's is that within a sphere whose radius is about 0.4 of its atom's shortest bond.", "The values with spin–orbit coupling rest on a further run, with no atom moved and the spins started along c. All the others leave it out. A small change in an actinide's spin doesn't show that the coupling matters little.", "A partly filled 5f shell has several states in r²SCAN, and a calculation can end in one that is up to 0.1 eV per atom above the lowest, with another gap and another ranking of the magnetic orders. An order of the 5f electrons can distort a crystal far more here than it really does: in our tests it strained a cubic one by 3.5%.", "The moments on neptunium are the spins alone, without the orbital moment, which opposes the spin and is usually as large or larger. The real moments on neptunium, and their order, may be quite different, or they may vanish.", "r²SCAN puts the filled 5f levels of neptunium too high and the empty ones too low, so the real gap may be much wider than r²SCAN's, as it was by 1.5 to 2 eV in our tests of three dioxides.", "With spin–orbit coupling a gap in r²SCAN is usually too narrow, so it needn't be nearer the real one than the gap without."], "caution": "Some of these results are doubtful; see the notes after them.", "structure": {"cell": {"a": 7.646, "b": 9.895, "c": 6.266, "beta": 111.34}, "sites": [["Sc", "2a", 0, 0, 0], ["Sc", "4c", 0.2278, 0.3184, 0.5538], ["Np", "2a", 0, 0.5339, 0], ["B", "2b", 0, 0.0459, 0.5], ["B", "2b", 0, 0.5949, 0.5], ["B", "4c", 0.2249, 0.2702, 0.051], ["O", "2b", 0, 0.1851, 0.5], ["O", "2b", 0, 0.4556, 0.5], ["O", "4c", 0.0691, 0.9758, 0.3574], ["O", "4c", 0.0817, 0.6608, 0.3667], ["O", "4c", 0.1692, 0.3365, 0.2079], ["O", "4c", 0.2129, 0.8487, 0.0886], ["O", "4c", 0.2153, 0.1328, 0.0235]], "relaxed_in": "r²SCAN", "starting_structure": "a calculated one from the Alexandria database"}, "values": {"magnetic_order": "ferromagnetic", "kind_of_order_is_decided_in_this_method": false, "net_moment_μB_per_formula_unit": 4.0, "magnetisation_T": 0.21, "site_moments_μB": {"Np": 3.52}, "with_spin_orbit": {"sizes_of_spin_moments_μB": {"Np": 3.39}, "net_spin_moment_μB_per_formula_unit": 3.88}, "without_it_on_the_same_k_points": {"sizes_of_spin_moments_μB": {"Np": 3.52}, "net_spin_moment_μB_per_formula_unit": 4.0}, "list_of_orders_from_another_structure_or_filling": [{"order": "spins opposed in 1/3 of the Np–Np pairs at 6.26 Å", "energy_meV_per_magnetic_atom": -70}, {"order": "parallel spins", "energy_meV_per_magnetic_atom": 0}, {"order": "spins opposed in all of the Np–Np pairs at 6.26 Å", "energy_meV_per_magnetic_atom": 0.2}, {"order": "spins opposed in 2/3 of the Np–Np pairs at 6.26 Å", "energy_meV_per_magnetic_atom": 109}]}, "ground_state": {"method": "r²SCAN", "program": "dft", "energy_above_hull_meV_per_atom": 0}, "notes_on_the_results": {"notes": ["By their coarse meshes of k-points, the list's energies can be several meV off.", "The crystal's relaxation began in space group R32 with 20 atoms in the primitive cell, and didn't keep that symmetry.", "The magnetic order is undecided, since the lowest states are too close to rank with confidence. One of them has opposed spins and no net moment, and the values are for another. The pairs that O bridges at over 140° are Np–O–Np at 6.27 Å (152°).", "This is the lowest state found from four collinear starts. The list's distances and energies, per Np, are from rougher runs with fewer k-points, on the structure to which parallel spins first relaxed. With the two compared states relaxed and with the full k-points, the best other state lies 0.2 meV per Np higher. The gap depends on the order: in r²SCAN and on the same k-points, another state, with opposed spins and no net moment, has a gap that is 0.05 eV wider.", "Parallel spins gain 92 meV per Np by a distortion that changes the crystal's symmetry, to which an opposed order led, and the comparison allows for that. Much of that gain may come from another filling of the f orbitals, and not from the atoms' moves.", "The list is from before parallel spins gained 92 meV per Np, so its differences hold much of that gain, and aren't couplings of the spins.", "A run with spin–orbit coupling can settle in several states, so it was started both afresh and from the saved density of a run without the coupling. The start from the density gives the values with the coupling, since it ended 169 meV per Np atom below the fresh start, which had a gap of 1.32 eV. These starts can't rule out a still lower state. Each run that read the density was on the DFT code, and its time includes a repeat of the run that saved it."]}}